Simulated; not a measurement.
{"title": "A matched pair for the selective deposition of Si₃N₄: SiH₃(NSi₂H₆), with no inhibitor, on H-terminated Si and on SiOCH", "precursor": "SiH₃(NSi₂H₆) [trisilylamine]", "series": ["Selective deposition: each precursor, with no inhibitor, on two surfaces. The first is Si(100)-(2×1), with one H on each dimer atom, and the second is methylated amorphous SiO₂ (a model of SiOCH), with 2.8 Si–CH₃ and 1.4 OH per nm²"], "method": "Plane-wave PAW DFT, on periodic slabs. Learned potentials quenched any glass and proposed the poses and paths, and r²SCAN+rVV10 refined the lowest, so it gives the structures, bond lengths and charges. The other functionals' energies are single points on those structures, with hybrids only where the slab has a gap. A lower pose or path may exist, and only a few sorts of first reaction were searched.", "known_errors": "Such calculations failed our test of whether they predict a measured selectivity. A kinetic rule, which we fixed beforehand, turned their energies into a call of growth on one surface, on the other, or with no selectivity. It was right for 22 of 50 published cases (44%), where always saying “no selectivity” is right for 25. Of the 25 selective cases it got 6 and had 3 backwards, and it called 9 of the other 25 selective. Where all the functionals agreed it was right for 19 of 38. On 24 further cases it got 11, as does that same guess. This tests the slabs, the energies and that rule together, and says nothing of any one energy's accuracy. The simpler comparisons of rates that are given here weren't tested themselves, and neither they nor the methods' agreement should be read as a forecast of whether or where a film grows. Each surface is one small, ideal patch, which is taken to stay as it is. A rate is that of the most reactive site that was found, however scarce, so a face with few such sites can seem as reactive as one with many. Steps, grain boundaries, dirt, later reactions, the precursor's decomposition in the gas and the growth of nuclei are left out, so a ratio of first steps' rates isn't a film's selectivity. This method's transition states missed our check against measurements: r²SCAN+rVV10 put 18 of 19, mostly of small molecules on silicon and metals, lower against the gas than experiments do, and was off by 0.38 eV on average (76% of their mean size, or 3.7 decades in a rate at 250 °C), and rev-vdW-DF2 by 0.30 eV (59%). A second check judged r²SCAN+rVV10's mean errors by pass marks that we fixed beforehand. Its measurements are mostly of small molecules, and its desorptions mostly of weakly bound ones, near 200 K. The 55 free-energy barriers to desorption from metals were 22% off, mostly too high, which passes, but is no better than guessing one value for all (rev-vdW-DF2 was 30% off, mostly too low, and misses). Without Au and Ag r²SCAN+rVV10's error is 32%, which would miss. The 31 on bare oxides and graphite were 18% off, which passes (rev-vdW-DF2 was 29% off, and misses). The 20 prefactors of desorption were 1.5 decades off, mostly too high, which only just passes, but is no better than guessing one value for all. The 16 free-energy barriers to a first reaction on metals were 26% off, mostly too low, which misses (rev-vdW-DF2 was 26% off, mostly too low, and misses). The 14 free-energy barriers to a layer's decomposition on metals were 51% off, mostly too high, which misses, and is no better than guessing one value for all (rev-vdW-DF2 was 50% off, and misses). The worst was four times too high, in a perfect layer that left its fragments no free site, and 3 more layers gave no value. The 10 chances that a precursor reacts at a collision were 4.2 decades off, too high in 8, which misses, and is no better than guessing one value for all (rev-vdW-DF2 was 4.0 decades off, too high in 8, and misses). About half of those references are our estimates from the dose that saturates a face, whereas the calculation is for its best site. The 12 chances that H₂ or CH₄ reacts at a collision with a metal were 1.6 decades off, too high in 12, which passes (rev-vdW-DF2 was 1.0 decades off, too high in 10, and passes). The 43 full layers' densities were 27% off, which misses. On metals the outcome was right for 42 of 43 molecules that react on heating, and 18 of 27 that leave whole, which misses. Another 5 of its slowest cases hadn't ended. No rate was checked for a precursor of Mo, Ru or Hf, on a native oxide, or for any precursor on a layer. Our H-terminated Si(100) is taken to keep all its H, but a dimer's loss of H₂ costs only 2.2 eV on average in r²SCAN+rVV10. So a hot face has some bare dimers, whose reactions are left out, and can outweigh those that are given. The SiOCH slab may not be in its lowest form. ", "definitions": "Energies are electronic ones, in eV, with no zero-point term. A binding energy, a top and a reaction energy count from the surface and the molecule apart, and are negative where they lie lower. A reaction's top is its highest saddle, or what stands in for one, and its products may lie higher still. Its barrier is that top above the whole molecule's bound state, as it's given. No barrier was searched between that state and the gas or a path's start, so the desorption barrier is taken as the binding's size. A reaction's values are those of the site where its path was followed, and its product may lie lower at another. A table of the fastest reaction's rates takes each method's own fastest at each temperature. A star marks what is bound to the surface, and ·H a molecule or ligand that has taken up a hydrogen.", "rates": {"about": "Rates are by transition-state theory, from each named method's energies on r²SCAN+rVV10's structures, with a value for each temperature. The spread is the range of the methods' logarithms. rev-vdW-DF2 and optB88-vdW are close kin, so their agreement shows little. Gases are ideal, with their translation, rigid rotation, symmetry number and spin. Calculated vibrations are r²SCAN+rVV10's harmonic ones, of the whole molecule and of the surface's light atoms that it engages. A small imaginary one counts as real, and any under 50 cm⁻¹ is raised to that. Estimated vibrations come from a rule of ours, which turns a gas's rigid motions into soft vibrations and is fitted to calculated ones, so their prefactors are only typical ones. On 919 calculated states, most of them outside that fit, it misses the free energy's thermal part by 12% on average (about 13-fold in a rate at 280 °C), and by far more with bulky ligands, so it's shifted to match a like calculated state where there is one. Every site is taken to cover 0.2 nm², to match the calculated one, to ignore its neighbours and to trap each molecule that strikes it while it's empty. Desorption follows from that by detailed balance. “At once” marks a constant over kT/h, about 10¹³ s⁻¹, where this theory fails and no spread is given. A reaction's rate is how fast an unreacted site is converted for good, if that were its only reaction. A product can fall back until its by-product leaves, or until a further step uses it up, which is assumed to take a second. Only the time that a site spends unreacted is counted, so a rate can exceed that step's. The rate includes the wait for a molecule, so it can't exceed the collisions, and methods that all reach that limit may still differ on the barrier. Tunnelling, other conformers and a weakly bound molecule's free gliding are left out, so the spread isn't the whole error. These are single steps on an ideal face, and not rates of growth.", "celsius": [150, 250, 350], "pressures_Pa": {"precursor": 10}}, "surfaces": {"H-terminated Si": {"is": "Si(100)-(2×1), with one H on each dimer atom", "note": "This is the flat monohydride, whereas a wafer that was last cleaned in HF is rougher and richer in H.", "slab's_band_edges_from_the_vacuum_eV": {"r²SCAN+rVV10": {"highest_filled": -5.24, "lowest_empty": -3.56}, "HSE06-D3(BJ)": {"highest_filled": -5.49, "lowest_empty": -3.37}}}, "SiOCH": {"is": "methylated amorphous SiO₂ (a model of SiOCH), with 2.8 Si–CH₃ and 1.4 OH per nm²", "note": "This is one patch of 1.5 nm² of one glass, whose sites differ from each other and from other patches'. It has strained small rings, and hollows about 5 Å deep. Its methyls are all on top, where a real low-k film also has them inside, and often pores.", "slab's_band_edges_from_the_vacuum_eV": {"r²SCAN+rVV10": {"highest_filled": -7.73, "lowest_empty": -1.43}, "HSE06-D3(BJ)": {"highest_filled": -8.57, "lowest_empty": -1.24}}}}, "precursor_on_the_clean_surfaces": {"H-terminated Si": {"cell": "1.18 nm², 80 atoms before the gas, 2×2 k-points and 510 eV", "whole_molecule": {"held_by": "no bond or hydrogen bond, going by distances", "shortest_distances_Å": {"its Si to the face's H": 2.85}, "binding_energy_eV": {"r²SCAN+rVV10": -0.42, "rev-vdW-DF2": -0.44, "optB88-vdW": -0.58, "HSE06-D3(BJ)": -0.64, "ωB97M-V": -0.58, "spread": "0.22 eV (52%)"}, "vibrations": "calculated", "desorption": {"log10_rate_constant_per_second": {"r²SCAN+rVV10": ["at once", "at once", "at once"], "rev-vdW-DF2": ["at once", "at once", "at once"], "optB88-vdW": [11.3, 12.4, "at once"], "HSE06-D3(BJ)": [10.6, 11.9, 12.7], "ωB97M-V": [11.3, 12.4, "at once"]}}}, "fastest_reaction_by_r²SCAN+rVV10_at_250_C": {"equation": "Si–H* + SiH₃(NSi₂H₆) → Si–SiH₃* + disilazane", "sort": "exchange of its NSi₂H₆ with the face's Si–H", "lengths_at_its_top_Å": {"Si–H, parting": 2.31, "H–N, forming": 1.06, "Si–Si, forming": 3.08}, "barrier_eV": {"r²SCAN+rVV10": 1.66, "rev-vdW-DF2": 1.53, "optB88-vdW": 1.65, "HSE06-D3(BJ)": 1.5, "ωB97M-V": 1.82, "spread": "0.32 eV (19%)"}, "top_eV": {"r²SCAN+rVV10": 1.24, "rev-vdW-DF2": 1.09, "optB88-vdW": 1.07, "HSE06-D3(BJ)": 0.86, "ωB97M-V": 1.24, "spread": "0.38 eV (31%)"}, "reaction_energy_with_the_by_product_in_the_gas_eV": {"r²SCAN+rVV10": 0.24, "rev-vdW-DF2": 0.18, "optB88-vdW": 0.2, "HSE06-D3(BJ)": 0.06, "ωB97M-V": 0.29, "spread": "0.23 eV (96%)"}, "desorption_barrier_of_the_by_product_eV": {"r²SCAN+rVV10": 0.28, "rev-vdW-DF2": 0.27, "optB88-vdW": 0.37, "HSE06-D3(BJ)": 0.4, "ωB97M-V": 0.36, "spread": "0.13 eV (46%)"}, "vibrations": "calculated", "log10_prefactor_per_second_at_250_C": 11.9}, "log10_rate_of_the_fastest_reaction_per_site_per_second": {"r²SCAN+rVV10": [-17.3, -14.2, -12.0], "rev-vdW-DF2": [-15.6, -12.8, -10.9], "optB88-vdW": [-15.3, -12.6, -10.7], "HSE06-D3(BJ)": [-12.8, -10.5, -9.0], "ωB97M-V": [-16.6, -13.8, -11.9], "spread": [4.5, 3.7, 3.0]}, "other_reactions": [{"equation": "Si–H* + SiH₃(NSi₂H₆) → Si–NSi₂H₆* + SiH₄", "doubts": ["Some of these results are doubtful; see the notes after them."], "r²SCAN+rVV10": {"top_eV": 1.25, "reaction_energy_with_the_by_product_in_the_gas_eV": -0.13}, "notes_on_the_results": {"doubts": ["One of its bonds parts where no saddle was located, so its saddle is that of another stage."]}}, {"equation": "SiH₃(NSi₂H₆) → SiH₃* + NSi₂H₆*, opening one of the face's Si–Si bonds", "r²SCAN+rVV10": {"top_eV": 1.46, "reaction_energy_eV": -0.06}}]}, "SiOCH": {"cell": "1.45 nm², 109 atoms before the gas, 1×1 k-points and 540 eV", "whole_molecule": {"held_by": "no bond or hydrogen bond, going by distances", "shortest_distances_Å": {"its Si to the face's O": 3.25}, "bader_charge_of_the_bound_molecule_e": 0.02, "binding_energy_eV": {"r²SCAN+rVV10": -0.53, "rev-vdW-DF2": -0.54, "optB88-vdW": -0.77, "HSE06-D3(BJ)": -0.73, "ωB97M-V": -0.62, "spread": "0.24 eV (45%)"}, "vibrations": "calculated", "desorption": {"log10_prefactor_per_second_at_250_C": 16.7, "log10_rate_constant_per_second": {"r²SCAN+rVV10": [11.7, 12.7, "at once"], "rev-vdW-DF2": [11.6, 12.6, "at once"], "optB88-vdW": [8.8, 10.3, 11.3], "HSE06-D3(BJ)": [9.3, 10.7, 11.7], "ωB97M-V": [10.6, 11.8, 12.5], "spread": [2.9, 2.4, null]}}}, "fastest_reaction_by_r²SCAN+rVV10_at_250_C": {"equation": "O–H* + SiH₃(NSi₂H₆) → O–SiH₃* + disilazane", "sort": "exchange of its NSi₂H₆ with the face's O–H", "lengths_at_its_top_Å": {"O–H, parting": 1.39, "H–N, forming": 1.14, "Si–O, forming": 2.25}, "barrier_eV": {"r²SCAN+rVV10": 0.98, "rev-vdW-DF2": 0.92, "optB88-vdW": 0.99, "HSE06-D3(BJ)": 1.04, "ωB97M-V": 1.08, "spread": "0.16 eV (16%)"}, "top_eV": {"r²SCAN+rVV10": 0.45, "rev-vdW-DF2": 0.38, "optB88-vdW": 0.21, "HSE06-D3(BJ)": 0.31, "ωB97M-V": 0.46, "spread": "0.25 eV (56%)"}, "reaction_energy_with_the_by_product_in_the_gas_eV": {"r²SCAN+rVV10": -0.57, "rev-vdW-DF2": -0.55, "optB88-vdW": -0.63, "HSE06-D3(BJ)": -0.6, "ωB97M-V": -0.59, "spread": "0.08 eV (14%)"}, "desorption_barrier_of_the_by_product_eV": {"r²SCAN+rVV10": 0.38, "rev-vdW-DF2": 0.36, "optB88-vdW": 0.52, "HSE06-D3(BJ)": 0.51, "ωB97M-V": 0.43, "spread": "0.16 eV (42%)"}, "vibrations": "calculated", "log10_prefactor_per_second_at_250_C": 11.3}, "log10_rate_of_the_fastest_reaction_per_site_per_second": {"r²SCAN+rVV10": [-6.9, -5.8, -5.1], "rev-vdW-DF2": [-6.0, -5.1, -4.5], "optB88-vdW": [-4.0, -3.5, -3.2], "HSE06-D3(BJ)": [-5.2, -4.4, -3.9], "ωB97M-V": [-7.0, -5.9, -5.1], "spread": [3.0, 2.4, 1.9]}, "other_reactions": [{"equation": "O–H* + SiH₃(NSi₂H₆) → O–SiH₂(NSi₂H₆)* + H₂", "r²SCAN+rVV10": {"top_eV": 0.89, "reaction_energy_with_the_by_product_in_the_gas_eV": -1.42}}]}}, "comparison": {"about": "These are calculated steps on ideal slabs, and no forecast of whether or where a film grows, even where the methods agree. A rule that we built on such steps called 22 of 50 published cases of selective deposition rightly (44%), where always saying “no selectivity” gets 25. What follows comes from the same states as the rates above. The precursor's uptake is how often an empty site gains it for at least a second. Where the bound molecule stays that long, every collision is assumed to count, less any that a calculated saddle before that state turns back. Otherwise it's the collisions times the chance of its likeliest reaction that leaves its central atom there. It has a range where a product can fall back or carry that atom off, or where the whole molecule, if it ignored its neighbours, would fill most sites but leaves within a second, as the further step that uses that state up takes a second or no time. Where r²SCAN+rVV10 has a by-product leave within that second, its calculated exit is the further step, and gives no range.", "log10_of_the_precursor's_uptake_on_H-terminated Si_over_that_on_SiOCH": {"r²SCAN+rVV10": [-10.4, -8.4, -7.0], "rev-vdW-DF2": [-9.5, -7.6, -6.4], "optB88-vdW": [-11.3, -9.0, -7.5], "HSE06-D3(BJ)": [-7.6, -6.1, -5.1], "ωB97M-V": [-9.6, -7.9, -6.7], "spread": [3.7, 2.9, 2.4]}, "at_250_C": "By r²SCAN+rVV10, on H-terminated Si the precursor is taken up by reacting (Si–H* + SiH₃(NSi₂H₆) → Si–SiH₃* + disilazane), at under 10^-10 s⁻¹. On SiOCH the precursor is taken up by reacting (O–H* + SiH₃(NSi₂H₆) → O–SiH₃* + disilazane), at about 10^-6 s⁻¹. Its calculated uptake is at least tenfold faster on SiOCH by all 5 methods. It's under 10^-4 s⁻¹ on both by r²SCAN+rVV10, rev-vdW-DF2, HSE06-D3(BJ) and ωB97M-V."}, "run_times": {"about": "Measured hours of all the calculations that this pair draws on, most of which other records share. A card is a GPU.", "programs": ["dft", "dft", "PET-MAD-S 1.6.0", "simple-dftd3 1.7"], "r²SCAN+rVV10": {"core_hours": 129.84}, "rev-vdW-DF2": {"core_hours": 10.47}, "optB88-vdW": {"core_hours": 8.86}, "HSE06-D3(BJ)": {"core_hours": 46.24, "card_hours": 0.01}, "ωB97M-V": {"core_hours": 110.55, "card_hours": 0.02}, "searches, and other runs": {"core_hours": 114.09, "card_hours": 0.11}}}